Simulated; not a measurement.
{"formula": "V3Sn", "space_group": "Pm-3n", "property": "magnetic order and moments", "units": {"net spin moment": "μB per formula unit", "spin moment of V": "μB"}, "notes": ["An atom's calculated moment is the spin within a sphere whose radius is about 0.4 of its shortest bond. That isn't what is measured: in an ionic crystal it leaves out part of the ion's spin, a tenth in one test. So no difference from a measured moment is worked out.", "The measured volume is a single paper's, mostly at room temperature, and other papers' can differ from it by 1 or 2%.", "A ground state's magnetic order is among collinear orders.", "A ground state's net spin moment is of the spins alone.", "A ground state's spin moment of V is of the spin within an atomic sphere.", "A hybrid's magnetic order is among a few collinear orders from r²SCAN's search.", "The starting structure is a measured one from the Crystallography Open Database, with 8 atoms in the primitive cell.", "Each ground state has the lowest of a few collinear magnetic orders, which needn't be the real crystal's.", "A method without structure_from relaxed the crystal itself. Its time sums all of its runs on this crystal, with any search of magnetic orders. A method with structure_from starts from that ground state, whose runs its time leaves out, and so does one with relaxed_again_from, which then relaxes the crystal by its own method. Runs on elements and free atoms, which many crystals share, are mostly left out too. Machines differ, so like runs' times can differ severalfold. K-points are counted before symmetry."], "calculated": {"the local density approximation": [{"method": "LDA", "program": "our DFT code", "values": {"magnetic order": "none", "net spin moment": 0.0, "spin moment of V": 0.0}, "volume_above_measured_percent": -7.0, "vCPU_hours": 0.19, "longest_run": "Our DFT code, LDA single point (16 atoms, 250 k-points, spin-polarised, light settings): 31 s on 4 vCPUs (AMD EPYC)"}], "GGAs": [{"method": "AM05", "program": "VASP 6.6.1", "values": {"magnetic order": "none", "net spin moment": 0.0, "spin moment of V": 0.0}, "volume_above_measured_percent": -4.5}, {"method": "BLYP", "program": "our DFT code", "values": {"magnetic order": "none", "net spin moment": 0.0, "spin moment of V": 0.0}, "volume_above_measured_percent": 3.3, "vCPU_hours": 0.12, "longest_run": "Our DFT code, BLYP single point (16 atoms, 128 k-points, spin-polarised, light settings): 16 s on 4 vCPUs (AMD EPYC)"}, {"method": "PBE", "program": "VASP 6.6.1", "values": {"magnetic order": "none", "net spin moment": 0.0, "spin moment of V": 0.0}, "volume_above_measured_percent": -0.5}, {"method": "PBE", "program": "our DFT code", "values": {"magnetic order": "none", "net spin moment": 0.0, "spin moment of V": 0.0}, "volume_above_measured_percent": -0.5, "vCPU_hours": 0.15, "longest_run": "Our DFT code, PBE single point with band energies (8 atoms, 500 k-points, bands at 100 k-points): 22 s on 4 vCPUs (AMD EPYC)"}, {"method": "PBEsol", "program": "our DFT code", "values": {"magnetic order": "none", "net spin moment": 0.0, "spin moment of V": 0.0}, "volume_above_measured_percent": -4.2, "vCPU_hours": 0.18, "longest_run": "Our DFT code, PBEsol single point (16 atoms, 5×5×5 k-mesh, spin-polarised, light settings): 16 s on 4 vCPUs (AMD EPYC)"}, {"method": "PBEsol", "program": "VASP 6.6.1", "values": {"magnetic order": "none", "net spin moment": 0.0, "spin moment of V": 0.0}, "volume_above_measured_percent": -4.2}, {"method": "revPBE", "program": "our DFT code", "values": {"magnetic order": "none", "net spin moment": 0.0, "spin moment of V": 0.0}, "volume_above_measured_percent": 1.2, "vCPU_hours": 0.16, "longest_run": "Our DFT code, revPBE relaxation (8 atoms, 500 k-points, spin-polarised, 5 steps): 21 s on 4 vCPUs (AMD EPYC)"}, {"method": "RPBE", "program": "our DFT code", "values": {"magnetic order": "none", "net spin moment": 0.0, "spin moment of V": 0.0}, "volume_above_measured_percent": 1.9, "vCPU_hours": 0.15, "longest_run": "Our DFT code, RPBE relaxation (8 atoms, 500 k-points, spin-polarised, 5 steps): 21 s on 4 vCPUs (AMD EPYC)"}], "GGAs with dispersion forces": [{"method": "BEEF-vdW", "program": "VASP 6.6.1", "values": {"magnetic order": "none", "net spin moment": 0.0, "spin moment of V": 0.0}, "volume_above_measured_percent": -0.1}, {"method": "optB86b-vdW", "program": "VASP 6.6.1", "values": {"magnetic order": "none", "net spin moment": 0.0, "spin moment of V": 0.0}, "volume_above_measured_percent": -2.7}, {"method": "optB88-vdW", "program": "VASP 6.6.1", "values": {"magnetic order": "none", "net spin moment": 0.0, "spin moment of V": 0.0}, "volume_above_measured_percent": -1.4}, {"method": "PBE+D3", "program": "our DFT code", "values": {"magnetic order": "none", "net spin moment": 0.0, "spin moment of V": 0.0}, "volume_above_measured_percent": -4.5, "vCPU_hours": 0.23, "longest_run": "Our DFT code, PBE+D3 single point (8 atoms, 7×7×7 k-mesh, spin-polarised, light settings): 13 s on 4 vCPUs (AMD EPYC)"}, {"method": "rev-vdW-DF2", "program": "VASP 6.6.1", "values": {"magnetic order": "none", "net spin moment": 0.0, "spin moment of V": 0.0}, "volume_above_measured_percent": -2.4}, {"method": "revPBE+D3", "program": "our DFT code", "values": {"magnetic order": "none", "net spin moment": 0.0, "spin moment of V": 0.0}, "volume_above_measured_percent": -6.4, "vCPU_hours": 0.27, "longest_run": "Our DFT code, revPBE+D3 single point (16 atoms, 250 k-points, spin-polarised, light settings): 51 s on 4 vCPUs (AMD EPYC)"}, {"method": "rVV10", "program": "VASP 6.6.1", "values": {"magnetic order": "none", "net spin moment": 0.0, "spin moment of V": 0.0}, "volume_above_measured_percent": 0.6}, {"method": "vdW-DF-cx", "program": "VASP 6.6.1", "values": {"magnetic order": "none", "net spin moment": 0.0, "spin moment of V": 0.0}, "volume_above_measured_percent": -3.9}, {"method": "vdW-DF2", "program": "VASP 6.6.1", "values": {"magnetic order": "none", "net spin moment": 0.0, "spin moment of V": 0.0}, "volume_above_measured_percent": 5.1}, {"method": "vdW-DF3-opt2", "program": "VASP 6.6.1", "values": {"magnetic order": "none", "net spin moment": 0.0, "spin moment of V": 0.0}, "volume_above_measured_percent": -2.9}], "meta-GGAs": [{"method": "LAK", "program": "VASP 6.6.1", "qualified_as": {"net spin moment": "in its own antiferromagnetic order"}, "values": {"magnetic order": "antiferromagnetic", "net spin moment": 0.0, "spin moment of V": 1.7}, "volume_above_measured_percent": 9.0}, {"method": "r²SCAN", "program": "our DFT code", "qualified_as": {"net spin moment": "in its own antiferromagnetic order"}, "notes": ["In our tests r²SCAN made most magnetic metals' net moments too large, a few by over half. A weak moment can be several times too large, and even a large one may not be real."], "values": {"magnetic order": "antiferromagnetic", "net spin moment": 0.0, "spin moment of V": 1.51}, "volume_above_measured_percent": 3.4, "vCPU_hours": 1.3, "longest_run": "Our DFT code, r²SCAN single point (8 atoms, 686 k-points, spin-polarised): 56 s on 4 vCPUs (AMD EPYC)"}, {"method": "r²SCAN", "program": "ABINIT 10.8.3", "qualified_as": {"net spin moment": "in its own antiferromagnetic order"}, "notes": ["In our tests r²SCAN made most magnetic metals' net moments too large, a few by over half. A weak moment can be several times too large, and even a large one may not be real."], "values": {"magnetic order": "antiferromagnetic", "net spin moment": 0.0, "spin moment of V": 1.53}, "volume_above_measured_percent": 4.0}, {"method": "r²SCAN+D3", "program": "our DFT code", "qualified_as": {"net spin moment": "in its own antiferromagnetic order"}, "notes": ["In our tests, without D3, r²SCAN made most magnetic metals' net moments too large, a few by over half. A weak moment can be several times too large, and even a large one may not be real."], "values": {"magnetic order": "antiferromagnetic", "net spin moment": 0.0, "spin moment of V": 1.42}, "volume_above_measured_percent": 1.0, "vCPU_hours": 1.4, "longest_run": "Our DFT code, r²SCAN+D3 single point (8 atoms, 686 k-points, spin-polarised): 57 s on 4 vCPUs (AMD EPYC)"}, {"method": "r²SCAN+D4", "program": "our DFT code", "qualified_as": {"net spin moment": "in its own antiferromagnetic order"}, "notes": ["In our tests, without D4, r²SCAN made most magnetic metals' net moments too large, a few by over half. A weak moment can be several times too large, and even a large one may not be real."], "values": {"magnetic order": "antiferromagnetic", "net spin moment": 0.0, "spin moment of V": 1.47}, "volume_above_measured_percent": 2.4, "vCPU_hours": 1.2, "longest_run": "Our DFT code, r²SCAN+D4 single point (8 atoms, 686 k-points, spin-polarised): 52 s on 4 vCPUs (AMD EPYC)"}, {"method": "r²SCAN+rVV10", "program": "our DFT code", "qualified_as": {"net spin moment": "in its own antiferromagnetic order"}, "notes": ["In our tests, without rVV10, r²SCAN made most magnetic metals' net moments too large, a few by over half. A weak moment can be several times too large, and even a large one may not be real."], "values": {"magnetic order": "antiferromagnetic", "net spin moment": 0.0, "spin moment of V": 1.45}, "volume_above_measured_percent": 2.2, "vCPU_hours": 1.4, "longest_run": "Our DFT code, r²SCAN+rVV10 single point (8 atoms, 256 k-points, spin-polarised, light settings): 43 s on 4 vCPUs (AMD EPYC)"}, {"method": "r²SCAN, among collinear orders", "program": "VASP 6.6.1", "qualified_as": {"magnetic order": "in a magnetic state that probably isn't this functional's lowest, since another run in it finds one of lower formation energy"}, "notes": ["In our tests r²SCAN made most magnetic metals' net moments too large, a few by over half. A weak moment can be several times too large, and even a large one may not be real."], "values": {"magnetic order": "antiferromagnetic"}}, {"method": "SCAN", "program": "VASP 6.6.1", "qualified_as": {"magnetic order": "with moments that are too faint to trust"}, "values": {"magnetic order": "ferromagnetic", "net spin moment": 0.38, "spin moment of V": 0.11}, "volume_above_measured_percent": -3.0}], "hybrid functionals": [{"method": "B3LYP", "program": "our DFT code", "qualified_as": {"magnetic order": "its energy against the other sort of order wasn't established", "net spin moment": "in its own antiferromagnetic order"}, "values": {"magnetic order": "antiferromagnetic", "net spin moment": 0.0, "spin moment of V": 1.93}, "volume_above_measured_percent": 9.8, "vCPU_hours": 3.9, "longest_run": "Our DFT code, B3LYP single point (8 atoms, 5×5×5 k-mesh, spin-polarised): 2.2 min on 16 vCPUs (AMD EPYC)"}, {"method": "HSE06", "program": "our DFT code", "qualified_as": {"magnetic order": "its energy against the other sort of order wasn't established", "net spin moment": "in its own antiferromagnetic order"}, "values": {"magnetic order": "antiferromagnetic", "net spin moment": 0.0, "spin moment of V": 2.0}, "volume_above_measured_percent": 7.4, "vCPU_hours": 3.8, "longest_run": "Our DFT code, HSE06 relaxation (8 atoms, 5×5×5 k-mesh, spin-polarised, 6 steps): 1.7 min on 16 vCPUs (AMD EPYC)"}, {"method": "HSE06+D3", "program": "our DFT code", "qualified_as": {"magnetic order": "its energy against the other sort of order wasn't established", "net spin moment": "in its own antiferromagnetic order"}, "values": {"magnetic order": "antiferromagnetic", "net spin moment": 0.0, "spin moment of V": 1.84}, "volume_above_measured_percent": 0.2, "vCPU_hours": 5.1, "longest_run": "Our DFT code, HSE06 single point with band energies (8 atoms, 128 k-points, bands at 11 k-points, spin-polarised): 4.2 min on 16 vCPUs (Intel Xeon)"}, {"method": "HSEsol", "program": "our DFT code", "qualified_as": {"magnetic order": "its energy against the other sort of order wasn't established", "net spin moment": "in its own antiferromagnetic order"}, "values": {"magnetic order": "antiferromagnetic", "net spin moment": 0.0, "spin moment of V": 1.88}, "volume_above_measured_percent": 3.3, "vCPU_hours": 9.4, "longest_run": "Our DFT code, HSEsol single point (8 atoms, 5×5×5 k-mesh, spin-polarised): 7.5 min on 16 vCPUs (AMD EPYC)"}, {"method": "PBE0", "program": "our DFT code", "qualified_as": {"magnetic order": "its energy against the other sort of order wasn't established", "net spin moment": "in its own antiferromagnetic order"}, "values": {"magnetic order": "antiferromagnetic", "net spin moment": 0.0, "spin moment of V": 1.99}, "volume_above_measured_percent": 7.3, "vCPU_hours": 5.7, "longest_run": "Our DFT code, PBE0 single point (8 atoms, 5×5×5 k-mesh, spin-polarised): 3.6 min on 16 vCPUs (Intel Xeon)"}, {"method": "r²SCAN0", "program": "our DFT code", "qualified_as": {"magnetic order": "its energy against the other sort of order wasn't established", "net spin moment": "in its own antiferromagnetic order"}, "values": {"magnetic order": "antiferromagnetic", "net spin moment": 0.0, "spin moment of V": 2.15}, "volume_above_measured_percent": 9.1, "vCPU_hours": 5.3, "longest_run": "Our DFT code, r²SCAN0 single point (8 atoms, 5×5×5 k-mesh, spin-polarised): 4.3 min on 16 vCPUs (Intel Xeon)"}, {"method": "r²SCANh", "program": "our DFT code", "qualified_as": {"magnetic order": "its energy against the other sort of order wasn't established", "net spin moment": "in its own antiferromagnetic order"}, "values": {"magnetic order": "antiferromagnetic", "net spin moment": 0.0, "spin moment of V": 1.89}, "volume_above_measured_percent": 6.2, "vCPU_hours": 4.2, "longest_run": "Our DFT code, r²SCANh relaxation (8 atoms, 5×5×5 k-mesh, spin-polarised, 6 steps): 2.5 min on 16 vCPUs (Intel Xeon)"}]}, "without_a_value": [{"methods": ["PBE+U in our DFT code"], "why": "Our set-up doesn't run it: PBE+U's Hubbard U and elements' energies were fitted to oxides, and don't hold in an alloy."}, {"methods": ["revTPSS in VASP"], "why": "Our set-up doesn't run it."}, {"methods": ["r²SCAN-L in VASP"], "why": "Our set-up doesn't run it."}]}